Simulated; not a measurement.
{"formula": "BaHo2Te4", "space_group": "Pnma", "property": "Bader charges", "method": {"name": "r²SCAN+rVV10, with Bader's analysis of the density", "program": "our DFT code", "known_error": "In our tests on ten compounds of lanthanides with 4f in the core, our DFT code's charge on the lanthanide was 0.03 to 0.08 e higher than VASP's, and no other element's differed by more."}, "notes": ["A Bader charge is not an oxidation state: in a salt it's usually smaller, and in an alloy it also counts how the atoms share the space.", "Our own script averages the atoms' charges, and gives any maximum of the density on a bond between two like atoms of a non-metal or metalloid to those atoms.", "The values leave out spin–orbit coupling.", "The remaining notes are on the crystal's structure and ground state.", "Ho is calculated as trivalent, with its 4f electrons held in the core, so their moment and levels are left out. Its PAW file is pslibrary's, regenerated with an added f projector that was set by agreement with VASP.", "Without spin–orbit coupling, a narrow gap in r²SCAN+rVV10 of a compound of Sb, Te, Hg or Tl can be too wide as well as too narrow.", "With spin–orbit coupling a gap in r²SCAN+rVV10 is usually too narrow, so it needn't be nearer the real one than the gap without.", "The ground state's values with spin–orbit coupling are our DFT code's without it, plus the changes that VASP finds in r²SCAN, since our DFT code can't add it with our PAW files that hold 4f electrons in the core."], "caution": "The crystal's structure or ground state is in some doubt; see the notes after the results.", "values": {"mean_charges_e": {"Ba": 1.41, "Ho": 1.79, "Te": -1.25}, "mean_basin_volumes_Å3": {"Ba": 28.4, "Ho": 17.4, "Te": 45.1}}, "structure": {"cell": {"a": 13.659, "b": 4.43, "c": 16.109}, "sites": [["Ba", "4c", 0.2382, 0.25, 0.17], ["Ho", "4c", 0.0584, 0.25, 0.3906], ["Ho", "4c", 0.0814, 0.25, 0.9037], ["Te", "4c", 0.0912, 0.25, 0.5761], ["Te", "4c", 0.2958, 0.25, 0.8407], ["Te", "4c", 0.3731, 0.25, 0.529], ["Te", "4c", 0.4723, 0.25, 0.284]], "relaxed_in": "r²SCAN+rVV10", "starting_structure": "a measured one from the Crystallography Open Database"}, "ground_state": {"method": "r²SCAN+rVV10", "program": "our DFT code", "energy_above_hull_meV_per_atom": 0, "magnetic_order_without_4f_moments": "none"}, "notes_on_the_results": {"notes": ["The remaining notes are on the crystal's structure and ground state.", "The ground state's band edges weren't searched for again with spin–orbit coupling, so its gap with that may be too wide."]}, "run_times": {"this_property": ["Our DFT code, r²SCAN+rVV10 single point with Bader charges (28 atoms, 60 k-points): 45 s on 16 vCPUs (AMD EPYC)."]}}